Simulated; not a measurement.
{"formula": "ZrSn2Cl8", "space_group": "C2/m", "property": "band gap", "method": {"name": "HSE06, without phonons or spin–orbit coupling, but for the values that name the coupling", "program": "dft", "known_error": "In our tests on 31 oxides and halides of Zn, Cd, Ga, In, Ge, Sn or Sb, HSE06's gap was nearly always narrower than the measured one, by 0.55 eV on average."}, "notes": ["The change that spin–orbit coupling makes to the gap is from HSE06 made self-consistent with it.", "Coordinates of k are in the reciprocal axes of the conventional cell."], "values": {"band_gap_eV": 3.26, "gap_type": "indirect", "valence_top_at": "zone-boundary point k = (0.5, 0.5, −0.5)", "conduction_bottom_at": "zone-boundary point k = (1, 0, −0.5)", "least_direct_gap_eV": 3.42, "least_direct_gap_at": "zone-boundary point k = (0.5, 0.5, −0.5)", "band_gap_with_spin_orbit_eV": 3.24, "least_direct_gap_with_spin_orbit_eV": 3.41}, "structure": {"cell": {"a": 11.725, "b": 8.885, "c": 6.185, "beta": 109.41}, "sites": [["Zr", "2a", 0, 0, 0], ["Sn", "4i", 0.3441, 0, 0.5725], ["Cl", "4i", 0.1208, 0, 0.7522], ["Cl", "4i", 0.4166, 0, 0.211], ["Cl", "8j", 0.1403, 0.1937, 0.243]], "relaxed_in": "r²SCAN+rVV10", "starting_structure": "a calculated one from the Alexandria database"}, "ground_state": {"method": "r²SCAN+rVV10", "program": "dft", "energy_above_hull_meV_per_atom": 34, "band_gap_eV": 2.61, "band_gap_with_spin_orbit_eV": 2.59, "magnetic_order": "none"}, "run_times": {"this_property": ["HSE06 single point with band energies, 2 runs (11 atoms): 14 s (12 k-points, bands at 2 k-points) and 15 s (36 k-points, bands at 8 k-points) on 16 vCPUs (Intel Xeon).", "HSE06+SOC single point with band energies (11 atoms, 12 k-points, bands at 2 k-points): 56 s on 16 vCPUs (Intel Xeon).", "Together these used 23 vCPU-minutes."]}}